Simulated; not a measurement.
{"formula": "Na5TaS4Br2", "space_group": "Amm2", "property": "Bader charges", "method": {"name": "r²SCAN+rVV10, with Bader's analysis of the density", "program": "our DFT code", "known_error": "In our tests on over 100 crystals, our DFT code's and VASP's mean charges of an element differed by 0.01 e in the median, and by about 0.3 e at most, in perchlorates, where our DFT code's match a calculation with all the electrons."}, "notes": ["A Bader charge is not an oxidation state: in a salt it's usually smaller, and in an alloy it also counts how the atoms share the space.", "Our own script averages the atoms' charges, and gives any maximum of the density on a bond between two like atoms of a non-metal or metalloid to those atoms.", "The values leave out spin–orbit coupling.", "The remaining notes are on the crystal's structure and ground state.", "The gap in r²SCAN+rVV10 is typically 20 to 30% too narrow, by our tests."], "structure": {"cell": {"a": 8.305, "b": 11.003, "c": 6.88}, "sites": [["Na", "2a", 0, 0, 0], ["Na", "8f", 0.2633, 0.1927, 0.4762], ["Ta", "2b", 0.5, 0, -0.0042], ["S", "4c", 0.2814, 0, 0.1954], ["S", "4e", 0.5, 0.1649, 0.7944], ["Br", "4d", 0, 0.1919, 0.7386]], "relaxed_in": "r²SCAN+rVV10", "starting_structure": "a calculated one from the Alexandria database"}, "values": {"mean_charges_e": {"Na": 0.87, "Ta": 2.12, "S": -1.18, "Br": -0.87}, "mean_basin_volumes_Å3": {"Na": 10.1, "Ta": 14.7, "S": 39.4, "Br": 44.1}}, "ground_state": {"method": "r²SCAN+rVV10", "program": "our DFT code", "energy_above_hull_meV_per_atom": 46, "magnetic_order": "none"}, "run_times": {"this_property": ["Our DFT code, r²SCAN+rVV10 single point with Bader charges (12 atoms, 144 k-points): 43 s on 4 vCPUs (Intel Xeon)."]}}